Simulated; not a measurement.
{"formula": "Sr3Al2(SeO3)6", "space_group": "R-3c", "property": "electric field gradients and quadrupole couplings", "method": {"name": "r²SCAN", "program": "dft", "known_error": "In our tests on 74 crystals, 83 quadrupole couplings of various elements lay typically 10% from the measured ones, and within 25% four times in five, though small ones can be far off."}, "notes": ["The gradients are for atoms at rest. Vzz is the tensor's principal value of largest size. A coupling is the size of eQVzz/h, for the isotope's tabulated quadrupole moment Q (Stone, IAEA, INDC(NDS)-0833, 2021). A site's number counts its element's sites in the structure's order.", "The remaining notes are on the crystal's structure and ground state.", "The gap in r²SCAN is typically 20 to 30% too narrow, by our tests."], "caution": "Some of these results are doubtful; see the notes after them.", "structure": {"cell": {"a": 8.732, "c": 38.166}, "sites": [["Sr", "18e", 0.4131, 0, 0.25], ["Al", "6a", 0, 0, 0.25], ["Al", "6b", 0, 0, 0], ["Se", "36f", 0.0039, 0.2825, 0.6948], ["O", "36f", 0.0239, 0.1833, 0.0308], ["O", "36f", 0.0578, 0.2357, 0.3865], ["O", "36f", 0.092, 0.2061, 0.2208]], "relaxed_in": "r²SCAN", "starting_structure": "a guess, made by putting other elements into another crystal's structure, and relaxing or resizing it with learned potentials"}, "values": {"sites": {"Sr": {"Vzz_1e21_V_per_m2": -6.7, "asymmetry": 0.84, "isotope": "87Sr", "quadrupole_coupling_size_MHz": 49.4, "highest_NQR_line_MHz": 7.74}, "Al1": {"Vzz_1e21_V_per_m2": -0.37, "asymmetry": 0.0, "Vzz_axis": "along c", "isotope": "27Al", "quadrupole_coupling_size_MHz": 1.32, "highest_NQR_line_MHz": 0.397}, "Al2": {"Vzz_1e21_V_per_m2": 0.022, "asymmetry": 0.0, "Vzz_axis": "along c", "isotope": "27Al", "quadrupole_coupling_size_MHz": 0.079, "highest_NQR_line_MHz": 0.024}, "Se": {"Vzz_1e21_V_per_m2": -36.6, "asymmetry": 0.14}, "O1": {"Vzz_1e21_V_per_m2": 13.8, "asymmetry": 0.14, "isotope": "17O", "quadrupole_coupling_size_MHz": 8.54, "highest_NQR_line_MHz": 2.55}, "O2": {"Vzz_1e21_V_per_m2": 14.6, "asymmetry": 0.11, "isotope": "17O", "quadrupole_coupling_size_MHz": 9.04, "highest_NQR_line_MHz": 2.71}, "O3": {"Vzz_1e21_V_per_m2": 13.8, "asymmetry": 0.38, "isotope": "17O", "quadrupole_coupling_size_MHz": 8.53, "highest_NQR_line_MHz": 2.49}}}, "ground_state": {"method": "r²SCAN", "program": "dft", "energy_above_hull_meV_per_atom": 0, "magnetic_order": "none"}, "notes_on_the_results": {"notes": ["By Löwdin's projections, Al1's p orbital along the axis of Vzz holds 0.44 electrons, and the two across it 0.44 each on average; Al2's p orbital along the axis of Vzz holds 0.43 electrons, and the two across it 0.44 each on average. These counts move charge from anions to cations, so they compare only between sites with like neighbours, and to about 0.03 electron. In our tests an imbalance of under 0.2 electron followed the gradient poorly.", "Where the asymmetry is near 1, Vzz's sign and axis say little."]}, "run_times": {"this_property": ["r²SCAN single point with electric field gradients (58 atoms, 49 k-points): 10 s on 16 vCPUs (AMD EPYC).", "r²SCAN single point (58 atoms, 49 k-points): 21 s on 16 vCPUs (AMD EPYC).", "Together these used 8.3 vCPU-minutes."]}}